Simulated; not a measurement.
{"formula": "CuInZrSe3", "space_group": "Cmcm", "property": "elastic stiffness", "method": {"name": "r²SCAN, from the stresses under strains of about 1% with the atoms relaxed, at 0 K", "program": "dft", "known_error": "In our tests of r²SCAN on semiconductors and insulators without moments, the bulk modulus was typically 6% from the measured one (167 crystals), and the shear modulus 4%, mostly too high (57). The strained cells have tetrahedra with Blöchl's correction."}, "notes": ["The constants are the independent ones, in Voigt's notation, with x along a and y in the plane of a and b.", "The first three moduli are a polycrystal's, as Hill's means of Reuss's and Voigt's bounds, and they give the sound speeds and the Debye temperature. The hydrostatic bulk modulus is a single crystal's, in the limit of zero pressure. The minimum conductivity is Cahill's estimate of what vibrations alone would carry in the same solid fully disordered, at high temperature, and isn't the crystal's.", "An elastically stable crystal can still have unstable vibrations.", "The remaining notes are on the crystal's structure and ground state.", "r²SCAN puts Cu's and Ag's filled d levels too high, so such a compound's gap is typically 0.6 to 1.1 eV too narrow, and can close."], "caution": "Some of these results are doubtful; see the notes after them.", "values": {"bulk_modulus_GPa": 38.0, "shear_modulus_GPa": 20.9, "young_modulus_GPa": 53.0, "poisson_ratio": 0.27, "elastically_stable": true, "elastic_constants_GPa": {"C11": 98.1, "C12": 19.9, "C13": 13.7, "C22": 48.5, "C23": 15.8, "C33": 118, "C44": 5.9, "C55": 29.0, "C66": 22.9}, "density_g_per_cm3": 5.98, "hydrostatic_bulk_modulus_GPa": 35.7, "bulk_modulus_bounds_GPa": [35.7, 40.4], "shear_modulus_bounds_GPa": [15.9, 25.9], "universal_anisotropy_index": 3.3, "bulk_over_shear_modulus": 1.82, "young_moduli_along_x_y_z_GPa": [89.5, 43.0, 112], "linear_compressibilities_along_x_y_z_per_TPa": [6.11, 16.3, 5.58], "longitudinal_sound_speed_km_per_s": 3.32, "transverse_sound_speed_km_per_s": 1.87, "mean_sound_speed_km_per_s": 2.08, "debye_temperature_K": 216, "minimum_lattice_thermal_conductivity_W_per_m_K": 0.48}, "structure": {"cell": {"a": 3.845, "b": 14.425, "c": 10.137}, "sites": [["Cu", "4c", 0, 0.4647, 0.25], ["In", "4c", 0, 0.749, 0.25], ["Zr", "4a", 0, 0, 0], ["Se", "4c", 0, 0.0691, 0.25], ["Se", "8f", 0, 0.3716, 0.0532]], "relaxed_in": "r²SCAN", "starting_structure": "a calculated one from the Alexandria database"}, "ground_state": {"method": "r²SCAN", "program": "dft", "energy_above_hull_meV_per_atom": 51, "magnetic_order": "none"}, "notes_on_the_results": {"notes": ["The crystal is so anisotropic that its polycrystal's shear modulus, and what follows from that, is only a rough guide."]}, "run_times": {"this_property": ["r²SCAN relaxation in a fixed cell for the elastic constants, 7 runs (12 atoms, 2,023 k-points): from 45 s (1 step) to 88 s (6 steps) on 16 vCPUs (AMD EPYC), summing to 8.5 min.", "r²SCAN single point for the elastic constants (12 atoms, 2,023 k-points): 45 s on 16 vCPUs (AMD EPYC).", "Together these used 2.5 vCPU-hours."]}}